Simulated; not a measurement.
{"formula": "Sc2Se3", "space_group": "Immm", "property": "band gap", "method": {"name": "HSE06, without phonons or spin–orbit coupling, but for the values that name the coupling", "program": "dft", "known_error": "In our tests on 150 semiconductors to which it gave 1 to 4 eV, HSE06 missed the measured gap by 0.3 eV on average, and was up to about 1 eV too narrow in ionic ones."}, "notes": ["In our tests on 16 gaps under 4 eV, HSE06 with the coupling was 0.2 eV narrower than measured on average, and it can be 1 eV narrower in an ionic crystal.", "Coordinates of k are in the reciprocal axes of the conventional cell."], "caution": "The crystal's structure or ground state is in some doubt; see the notes after the results.", "structure": {"cell": {"a": 3.825, "b": 5.39, "c": 11.889}, "sites": [["Sc", "4i", 0, 0, 0.161], ["Se", "2b", 0, 0.5, 0.5], ["Se", "4j", 0.5, 0, 0.3193]], "relaxed_in": "r²SCAN", "starting_structure": "a calculated one from the Materials Project"}, "values": {"band_gap_eV": 1.45, "gap_type": "indirect", "valence_top_at": "Γ", "conduction_bottom_at": "zone-boundary point k = (0, 0, 1)", "least_direct_gap_eV": 2.17, "least_direct_gap_at": "Γ", "band_gap_with_spin_orbit_eV": 1.35}, "measured": ["Measured on Sc2Se3 (Fddd): band gap 2.13 eV."], "ground_state": {"method": "r²SCAN", "program": "dft", "energy_above_hull_meV_per_atom": 27, "band_gap_eV": 0.99, "magnetic_order": "none"}, "notes_on_the_results": {"notes": ["The gap with spin–orbit coupling is HSE06's, less the 0.10 eV that the coupling takes from the gap in r²SCAN on this structure.", "The remaining notes are on the crystal's structure and ground state.", "The crystal lies 27 meV per atom above another structure of this formula, one from the Materials Project in space group Fddd."]}, "run_times": {"this_property": ["HSE06 single point with band energies (5 atoms, 135 k-points, bands at 6 k-points): 21 s on 16 vCPUs (AMD EPYC).", "r²SCAN+SOC single point with band energies (5 atoms, 128 k-points, with a search for the band edges over many further k-points): 9 s on 16 vCPUs (AMD EPYC).", "Together these used 8.0 vCPU-minutes.", "Of these, the runs added for a study of the band edges with spin–orbit coupling (methods run: r²SCAN+SOC) used 2.4 vCPU-minutes.", "A calculation may also rest on runs that weren't added for it."]}}